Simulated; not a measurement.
{"formula": "LaNi2Ga2", "space_group": "I4/mmm", "property": "optical response and colour of a metal", "method": {"name": "r²SCAN", "program": "dft", "known_error": "In our tests on 21 metals, its reflectance near 633 nm missed the measured one by 4 percentage points in the median, but by 19 to 28 in copper, TiN and AuAl₂, and in an earlier test by 38 in VN."}, "notes": ["The spectrum is that of independent particles, without local fields or spin–orbit coupling. The free electrons' damping isn't calculated, but taken as 0.1 eV. The transitions between bands are smeared by 0.1 eV, and their lifetimes, which would smooth peaks and dips, are left out.", "A reflectance is a flat surface's at normal incidence, and the colour is that of its mirror reflection in daylight. They and ε are means over polarisations. The film is free-standing and has that mean ε, and the sunlight is AM1.5G. The sphere is far smaller than the wavelength, and a value for a range is a mean over photon energy. The dip is the lowest clear local minimum from 390 to 750 nm, and its place is only rough.", "r²SCAN misplaces the f levels of La, so the transitions from or to them are unreliable.", "The lowest plasmon is taken as the first energy at which ε₁ rises through zero with an ε₂ under 2, or under 5 if that zero is sharp. The strongest peak of energy loss can lie far higher. Over 8 eV ε₁ often grazes zero, so the plasmon can be many eV wide, and another zero could have counted. Its energy hasn't been tested against measurement."], "caution": "The crystal's structure or ground state is in some doubt; see the notes after the results.", "structure": {"cell": {"a": 4.118, "c": 10.223}, "sites": [["La", "2a", 0, 0, 0], ["Ni", "4e", 0, 0, 0.3804], ["Ga", "4d", 0, 0.5, 0.25]], "relaxed_in": "r²SCAN", "starting_structure": "a calculated one from the Alexandria database"}, "values": {"unscreened_plasma_energy_of_free_electrons_eV": 5.22, "least_unscreened_plasma_energy_over_polarisations_eV": 3.53, "polarisation_of_plasmon_and_onset": "across c", "lowest_plasmon_eV": 13.43, "interband_onset_eV": null, "reflectance_percent": {"450 nm": 49, "550 nm": 54, "633 nm": 62, "650 nm": 62}, "permittivity_at_633_nm": {"ε1": -8.4, "ε2": 17}, "dip_in_reflectance": {"wavelength_nm": 490, "reflectance_percent": 48}, "interband_ε2": {"0.5 eV": 66, "0.75 eV": 39, "1 eV": 28, "1.25 eV": 21, "1.5 eV": 20, "2 eV": 16, "3 eV": 12, "5 eV": 8.5}, "plasmonic_quality_−ε1/ε2_at_633_nm": 0.49, "colour_CIELAB": {"L*": 79, "a*": 6, "b*": 7, "C*": 9}, "sunlight_absorbed_by_an_opaque_piece_percent": 37, "daylight_through_a_10_nm_film_percent": 33, "width_of_hyperbolic_range_eV": 0.0, "absorption_of_a_small_sphere_in_water_um2_per_um3": {"400 to 700 nm": 20, "700 to 1350 nm": 5.6}, "mean_interband_ε2_from_800_to_2500_nm": 31}, "ground_state": {"method": "r²SCAN", "program": "dft", "energy_above_hull_meV_per_atom": 54, "magnetic_order": "none"}, "notes_on_the_results": {"notes": ["The free electrons' plasma energy is 5.22 eV (5.9 across c and 3.5 along c). The plasmon is given for light polarised across c, where the crystal conducts best. With the transitions between bands, the lowest plasmon lies at 13.43 eV, where that polarisation's ε₁ rises through zero and ε₂, with the free electrons' part, is 0.55. By axis, the lowest plasmons are: none under 8 eV across c and 3.92 eV (a zero at 2.29 eV is too damped) along c.", "Up to 8 eV, the mean ε₂ of the transitions between bands has a local peak of 8.5 at 4.9 eV. For light polarised across c, the ε₂ of the transitions between bands is already over 1 at 0.3 eV, the lowest energy that is looked at, so no onset is given. A clear window, in which it stays under 1 just above the plasmon, is looked for only where the plasmon lies under 5 eV.", "At 633 nm, by axis, ε is −11 + 20i across c and −4.3 + 11i along c. Depending on the polarisation, it reflects 66% across c and 54% along c, a contrast of 12 points.", "Between 0.5 and 5 eV, a small sphere of it in water absorbs with its most prominent peak at 3.78 eV, where its cross-section for each volume is 67 μm² per μm³ and ε is −2.2 + 3.8i for the polarisation that absorbs most. The sphere's plasmon needs ε₁ near −3.5 and a small ε₂.", "From 3.93 eV to 5.10 eV, ε₁ is negative for one polarisation and positive for another, and that is the widest of several such stretches. But to count as hyperbolic it has to be larger in size than ε₂ in both, and no such range is 0.05 eV wide. Within that stretch it comes nearest at 4.92 eV, where ε is −3.0 + 8.3i across c and 3.3 + 8.9i along c.", "The remaining notes are on the crystal's structure and ground state.", "Another structure of this formula, one built by analogy with a form of LaPd₂Ga₂, in space group P4/nmm, lies 44 meV per atom below the crystal."]}, "run_times": {"this_property": ["r²SCAN single point with independent-particle optics (5 atoms, 864 k-points, 88 bands, k·p interpolation between the k-points): 93 s on 4 vCPUs (Intel Xeon)."]}}